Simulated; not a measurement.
{"formula": "MnInO3", "space_group": "P-1", "property": "altermagnetism and spin splitting", "method": {"name": "r²SCAN+U (U = 1.7 eV on Mn)", "program": "dft", "known_error": "Its classing of a given order agreed with a second analysis for all 137 antiferromagnets in our tests, so it is as sure as the calculated order and structure."}, "notes": ["These values belong to the calculated collinear order, which may well not be the real one, and another order would have others.", "The remaining notes are on the crystal's structure and ground state.", "Another structure of this formula, one from the Materials Project in space group P6_3cm, lies 55 meV per atom below the crystal.", "In our tests on oxides, the gap in r²SCAN with a U missed measured ones by 0.5 eV on average, and was about as often too wide as too narrow.", "r²SCAN+U can choose the wrong magnetic order, or give one to a crystal that really has none."], "structure": {"cell": {"a": 5.153, "b": 5.301, "c": 5.519, "alpha": 62.06, "beta": 89.14, "gamma": 63.72}, "sites": [["Mn", "2i", 0.1483, 0.2001, 0.4549], ["In", "2i", 0.3575, 0.7776, 0.0812], ["O", "2i", 0.0439, 0.012, 0.2672], ["O", "2i", 0.2443, 0.292, 0.7319], ["O", "2i", 0.4147, 0.3089, 0.2419]], "relaxed_in": "r²SCAN+U (U = 1.7 eV on Mn)", "starting_structure": "a calculated one from the Alexandria database"}, "values": {"is_altermagnet": false, "largest_spin_moment_within_a_sphere_μB": 3.33}, "measured": ["Measured on InMnO3 (hexagonal manganite, P63cm): ordered moment 3.25 μB (for Mn, 1.5 K, neutron powder diffraction).", "Measured on InMnO3 (P63cm): ordered moment 3.25 μB (for Mn, at 1.5 K, by neutron diffraction, on a powder)."], "ground_state": {"method": "r²SCAN+U", "program": "dft", "energy_above_hull_meV_per_atom": 55, "magnetic_order": "antiferromagnetic"}, "notes_on_the_results": {"notes": ["In the calculated order, spins are opposed in all of the Mn–Mn pairs at 2.99 Å and in all at 3.14 Å. The real crystal's pattern can be another.", "It isn't an altermagnet, since an inversion takes one spin's atoms to the other's, which makes the two spins' bands the same at every k-point. None of the orders that were searched is one."]}}